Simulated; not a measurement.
{"formula": "YN", "space_group": "Fm-3m", "property": "point defect", "of": {"defect": "interstitial N"}, "method": {"name": "DD-RSH-CAM supercell at one k-point, with the atoms held where r²SCAN left them after a search in PBEsol, and corrected for its size", "program": "VASP 6.6.1, with our DFT code for the band gap and the permittivities, and pydefect 0.10.1 for the correction", "known_error": "This sort of defect wasn't checked systematically, but donors' levels deeper than 0.1 eV were 0.4 eV from measured ones on average, and anion vacancies' 0.2 eV."}, "notes": ["Each charge's spin was chosen in PBEsol, at a k-point that splits degenerate levels, so a higher one may be the true one. Only the nearest neighbours are listed, so longer bonds may be left out."], "caution": "Some of these results are doubtful; see the notes after them.", "structure": {"cell": {"a": 4.896}, "sites": [["Y", "4a", 0, 0, 0], ["N", "4b", 0.5, 0.5, 0.5]], "relaxed_in": "r²SCAN", "starting_structure": "a measured one from the Crystallography Open Database"}, "values": {"host_band_gap_eV": 1.09, "stable_charges": null, "transition_levels": [{"charges": "+2/+1", "above_valence_band_eV": null, "below_conduction_band_eV": null}, {"charges": "+1/0", "above_valence_band_eV": null, "below_conduction_band_eV": null}, {"charges": "0/-1", "above_valence_band_eV": 0.82, "below_conduction_band_eV": 0.27}]}, "ground_state": {"method": "r²SCAN", "program": "our DFT code", "energy_above_hull_meV_per_atom": 0, "magnetic_order": "none"}, "notes_on_the_results": {"notes": ["Charges from +3 to −3 were calculated, in a supercell of 54 atoms whose images lie 10.4 Å apart. There, at one mean-value k-point, away from Γ, VASP relaxed 20 defect structures with PBEsol, and then, with r²SCAN, the best at each charge that the defect held. A relaxation stops, often at its first step in the second functional, once it is predicted to gain under 4 meV more in the first or 8 meV in the second, and that gain is counted. One that runs out of steps may have up to 50 meV left. The size correction (after Kumagai and Oba) uses a static permittivity of 79.", "VASP then ran DD-RSH-CAM on five of the defect's structures and on the perfect cell, with the atoms held. Those are the states that were stable in r²SCAN or might become so, and the hybrid hasn't tested any other charge. The valence-band top is the perfect cell's highest level, moved by r²SCAN's step from its k-point to the true top, and the gap of 1.1 eV is DD-RSH-CAM's by our DFT code. DD-RSH-CAM's share of exact exchange falls from 100% at short range to 10% at long range, which is the inverse of the crystal's electronic permittivity, and is half way between at 0.3 Å.", "The study in r²SCAN has these doubts. At a charge of +3, but for the move of the valence-band top to HSE06's, holes are bound hardly more deeply than in the perfect crystal, if at all, and may lie on the host. So that charge isn't counted. A separate search, for the crystal's doping limits, found this defect lower, with a formation energy at the valence-band top of 2.53 eV at a charge of +2. So which charges are stable isn't settled, nor is any level or energy that this undercuts. Whether a charge more positive than +1 is stable isn't known, since that turns on an energy that this method can't give. The hybrid ran only on its structures, so a level beside a charge of +3, +2 and +1 isn't settled here either.", "As the Fermi level rises through the gap, the defect's charge seems to go from +2 to +1, then 0, then −1. (+2/+1) isn't settled, and came out 0.01 eV above the valence-band top and 1.08 eV below the conduction-band bottom. (+1/0) isn't settled, and came out 0.69 eV above the valence-band top and 0.41 eV below the conduction-band bottom. (0/−1) lies 0.82 eV above the valence-band top and 0.27 eV below the conduction-band bottom.", "Counting from the valence-band top, the study from r²SCAN's energies, in HSE06's gap of 1.1 eV, has (+3/+1) at 0.18 eV; (+1/0) at 0.64 eV; (0/−1) at 0.87 eV. That puts (+3/+1) 0.92 eV, (+1/0) 0.45 eV and (0/−1) 0.23 eV below HSE06's conduction-band bottom. Not all of that study's levels are settled.", "At a charge of −1, it has 1 N at 1.33 Å. At a charge of 0, with one unpaired electron and 50% of the atoms' spin on two N, it has 1 N at 1.30 Å. At a charge of +1, with two unpaired electrons and 57% of the atoms' spin on two N, it has 1 N at 1.24 Å. At a charge of +2, with one unpaired electron and 54% of the atoms' spin on two N, it has 1 N at 1.20 Å.", "At a charge of +3, DD-RSH-CAM leaves a force of 2.2 eV/Å, net of any in the perfect cell, on an atom of a localised state that misses being stable by 0.18 eV, so that state might gain up to some tenths of an eV by relaxing.", "That near the valence-band top, and at so high a charge, (+2/+1) may not lie in the gap at all, given the error of the correction for the cell's size.", "The remaining notes are on the crystal's structure and ground state.", "At its size, the gap in r²SCAN is typically 20 to 40% too narrow, by our tests, and can be under half the real one."]}, "run_times": {"this_property": ["Our DFT code, r²SCAN DFPT permittivity and Born charges with their ground state (2 atoms, 9×9×9 k-mesh, 15×15×15 k-mesh for the density and further k-points of its own for the field's response): 10 s on 4 vCPUs (Intel Xeon).", "Our DFT code, RPA@r²SCAN dielectric matrix at one q-point with its ground state (2 atoms, 16 k-points, 263 empty bands, 150 eV screening cutoff): 2 s on 4 vCPUs (Intel Xeon).", "Our DFT code, DD-RSH-CAM single point (2 atoms, 8×8×8 k-mesh): 6 s on 16 vCPUs (AMD EPYC).", "Our DFT code, r²SCAN single point (2 atoms, 7×7×7 k-mesh): 4 s on 4 vCPUs (AMD EPYC).", "Our DFT code, HSE06 single point (2 atoms, 8×8×8 k-mesh): 4 s on 16 vCPUs (AMD EPYC).", "Our DFT code, r²SCAN single point with band energies (2 atoms, 9×9×9 k-mesh, bands at 4 k-points): 7 s on 4 vCPUs (Intel Xeon).", "Our DFT code, r²SCAN DFPT Γ-point phonons, permittivity and Born charges with their ground state (2 atoms, 9×9×9 k-mesh, 15×15×15 k-mesh for the density and further k-points of its own for the field's response): 22 s on 4 vCPUs (Intel Xeon).", "pydefect, finite-size charge corrections, 27 runs: 2 to 3 s each on 4 vCPUs, summing to 56 s.", "Its runs, timed or not, include those on the perfect crystal, and the semilocal search for the defect's structures."]}}